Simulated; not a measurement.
{"formula": "KNd(SO4)2·H2O", "space_group": "P2_1/c", "property": "point defect", "of": {"defect": "H vacancy", "site": ["H", "4e", 0.2734, 0.5147, 0.4254]}, "method": {"name": "r²SCAN supercell at one k-point, searched from several starting structures in PBEsol, corrected for its size, and set against HSE06's band edges", "program": "VASP 6.6.1, with our DFT code for the band edges and the permittivity, and pydefect 0.10.1 for the correction"}, "notes": ["Charges from +1 to −1 were calculated, in a supercell of 120 atoms whose images lie 10.5 Å apart. There, at one mean-value k-point, away from Γ, VASP relaxed five defect structures with PBEsol, and then, with r²SCAN, the best at each charge that the defect held. A relaxation stops, often at its first step in the second functional, once it is predicted to gain under 4 meV more in the first or 8 meV in the second, and that gain is counted. One that runs out of steps may have up to 50 meV left. The size correction (after Kumagai and Oba) uses a static permittivity of 6.6 to 8.0 by axis. Of two sites it is on the one that is lowest at a charge of −1, by 0.09 eV in PBEsol. Its other charges were started only there, and on another site its levels may differ.", "The remaining notes are on the crystal's structure and ground state.", "Nd is calculated as trivalent, with its 4f electrons held in the core, so their moment and levels are left out. Its PAW file is pslibrary's, regenerated with an added f projector that was set by agreement with VASP.", "The gap in r²SCAN is usually too narrow, but the 4f levels that are left out, above all Pr's and Tb's, can really lie inside a wide gap, and make the real one narrower still."], "caution": "Some of these results are doubtful; see the notes after them.", "structure": {"cell": {"a": 10.061, "b": 8.497, "c": 10.285, "beta": 118.18}, "sites": [["K", "4e", 0.2149, 0.1845, 0.1907], ["Nd", "4e", 0.2653, 0.6602, 0.0363], ["H", "4e", 0.2734, 0.5147, 0.4254], ["H", "4e", 0.4015, 0.4937, 0.5868], ["S", "4e", 0.0467, 0.6313, 0.1771], ["S", "4e", 0.4822, 0.687, 0.8923], ["O", "4e", 0.0483, 0.746, 0.0688], ["O", "4e", 0.0668, 0.7112, 0.3122], ["O", "4e", 0.0994, 0.049, 0.3868], ["O", "4e", 0.1743, 0.5211, 0.2113], ["O", "4e", 0.3027, 0.5412, 0.5278], ["O", "4e", 0.3329, 0.6082, 0.8333], ["O", "4e", 0.4036, 0.0831, 0.6128], ["O", "4e", 0.4671, 0.6742, 0.2983], ["O", "4e", 0.4755, 0.2634, 0.9555]], "relaxed_in": "r²SCAN", "starting_structure": "a calculated one from the Materials Project"}, "values": {"stable_charges": null, "transition_levels": null, "formation_energy_with_fermi_level_at_valence_band_top_eV": null, "formation_energy_with_fermi_level_in_mid_gap_eV": null}, "ground_state": {"method": "r²SCAN", "program": "our DFT code", "energy_above_hull_meV_per_atom": 2, "magnetic_order_without_4f_moments": "none"}, "notes_on_the_results": {"notes": ["The band edges are HSE06's, by our DFT code, 7.5 eV apart. Aligned by the mean electrostatic potential, HSE06's valence-band top lies 0.83 eV below r²SCAN's, and its conduction-band bottom 0.33 eV above r²SCAN's, whose gap is 6.37 eV with the supercell's settings. The 4f electrons of Nd are held in the core, so any band edge, level or trapping that they would bring is left out. Unless it is said below, a deep level stays put while those edges move, so its depth changes by that edge's shift.", "The defect's levels aren't settled, since at a charge of +1 a run didn't finish or didn't settle.", "The study goes on without counting those runs of the defect, so none of the numbers below is settled. That leaves no calculated state at a charge of +1, though one there may be stable. It may lie far lower, so any formation energy below may be far too high, and any charge beyond those that were calculated is a guess. As the Fermi level rises through the gap, the defect's charge goes from 0 to −1. (0/−1) lies 2.14 eV above the valence-band top and 5.39 eV below the conduction-band bottom. A missing state could only deepen the acceptor level.", "At a charge of −1, its nearest O (at first 0.98 Å away) moves about 0.3 Å outwards. At a charge of 0, with one unpaired electron and 75% of the atoms' spin on one O, its nearest O (at first 0.98 Å away) moves about 0.7 Å outwards.", "Formation energy, not settled: 0.41 eV with the Fermi level in mid-gap (2.03 eV at the valence-band top and −3.35 eV at the conduction-band bottom), under the conditions of growth that favour the defect most, with a chemical potential, counted from the element at 0 K, of −1.02 eV for H, in equilibrium with O₂ gas at 1000 K and 1 bar and solid H₂O from the Materials Project. Under the conditions that favour it least, it costs 0.31 eV more. Where the energy is below zero, the defect would form until it had moved the Fermi level. These energies put the crystal 2 meV per atom above its competing phases of other formulas, which is within the functional's error, so it is taken as level with them, which narrows the chemical potentials' range or fixes them.", "At a charge of 0 the defect can capture an electron from the conduction-band bottom, which frees 5.39 eV. Its luminescence isn't settled, since its levels aren't, so these numbers are only for information. The atoms then move, by 5.5 amu^½ Å in mass-weighted distance, and give 1.89 eV to phonons, so the emission peaks at 3.50 eV. Of that relaxation, 0.41 eV is the correction for the cell's size, mostly for the ions' polarisation beyond it. The motion and its forces are only those within the cell. By the forces that set off that motion, the phonons' mean energy is 71 meV, and so the Huang–Rhys factor is 27. That makes the band 0.86 eV wide at half its height in the cold, and 0.92 eV at 300 K. The two states' parabolas cross 1.6 eV up, which is the classical barrier to capture without light. Any error in HSE06's gap passes into these energies.", "At a charge of +1 at least one starting structure didn't settle, or rearranged the whole cell, and is left out."], "on_the_method": {"known_error": "This sort of defect wasn't checked systematically, but donors' levels deeper than 0.1 eV were 0.4 eV from measured ones on average, and anion vacancies' 0.6 eV; formation energies were 0.5 eV off for Schottky and Frenkel pairs, nearly all in halides, and a like calculation of neutral oxygen vacancies was 0.8 eV off."}}, "run_times": {"this_property": ["Our DFT code, r²SCAN single point (60 atoms, 16 k-points): 17 s on 16 vCPUs (Intel Xeon).", "Our DFT code, HSE06 single point (60 atoms, 8 k-points): 2.2 min on 32 vCPUs (AMD EPYC).", "Our DFT code, r²SCAN single point with band energies (60 atoms, 36 k-points, bands at 4 k-points): 14 s on 16 vCPUs (AMD EPYC).", "Our DFT code, r²SCAN DFPT Γ-point phonons, permittivity and Born charges with their ground state (60 atoms, 16 k-points): 63 min on 16 vCPUs (AMD EPYC).", "pydefect, finite-size charge corrections, 5 runs: 2 to 3 s each on 4 vCPUs, summing to 11 s.", "Its runs, timed or not, include those on the perfect crystal, and any on an element, but not those behind its hull of competing phases."]}}